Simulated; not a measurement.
{"title": "First ligand exchange, on amorphous SiO₂ with 4.1 OH per nm²: Si₂H₆ binds at O–H and loses H as H₂", "sort": "first ligand exchange", "process": "Steps of this sort occur in a precursor's half-cycle of atomic layer deposition. These molecules and this surface are one of many combinations that were calculated for comparison, and need not be a working process.", "equation": "O–H* + Si₂H₆ → O–SiH₂(SiH₃)* + H₂", "notation": "A star marks what is bound to the surface. SiH₃ is silyl.", "surface": "amorphous SiO₂ with 4.1 OH per nm²", "molecules": ["Si₂H₆, disilane", "H₂, hydrogen"], "series": [{"series": "on several surfaces: Si₂H₆ binds at X–H and loses H as H₂", "what_changes": "the surface", "here": "amorphous SiO₂ with 4.1 OH per nm²"}, {"series": "on amorphous SiO₂ with 4.1 OH per nm²: a precursor of Si binds at O–H and loses H as H₂", "what_changes": "the rest of the precursor", "here": "Si₂H₆"}, {"series": "on amorphous SiO₂ with 4.1 OH per nm²: Si₂H₆ binds at O–H and loses L as HL", "what_changes": "which ligand L reacts", "here": "H"}], "method": {"slab": "The slab was cut from a glass that the learned potential PET-MAD-S 1.6 quenched from the melt, and that r²SCAN+rVV10 relaxed to zero stress. Its lower part is held, and the cut bonds there are capped with H or OH. That potential chose which silanols to condense, and annealed the top, and r²SCAN+rVV10 then chose among several forms. This is one patch of 1.5 nm² of one glass, whose sites differ from each other and from other patches'. It has strained small rings, and hollows about 5 Å deep. For this record DFT relaxed all but the 34 held atoms of the slab's 101 (Si₂₉H₁₂O₆₀), in a periodic cell of 12.05 by 12.04 Å at 91° (1.45 nm²) that is 27.5 Å high. Any DFT that went into making the slab beforehand, as for its lattice constants, was done in our DFT code, another plane-wave PAW code.", "dft": "Plane-wave PAW DFT in VASP 6.6.1, with a cutoff of 500 eV, the Γ point alone, Gaussian smearing of 0.01 eV and a dipole correction. Each gas is one molecule in a box, at the same cutoff. The PAW datasets are VASP's H_GW, O_GW_new and Si, whose projectors are applied in real space on slabs. Structures were converged on r²SCAN+rVV10's own forces, to 0.03 eV/Å unless a doubt says otherwise, by our optimiser, in which a learned potential only chooses the next point. Each energy is then a single point from a fresh start, with its total moment held at a whole number. Where a closed shell on a slab had orbitals that polarise easily, or a narrow gap, a start with opposed moments was tried too, and a triplet if that won, if the gap was narrow or, in r²SCAN+rVV10, if one atom had filled and empty levels close together. A molecule with a small gap was tried at other total moments. Other methods began from r²SCAN+rVV10's moments, and on a slab kept an open shell's total. The lowest state is given, and that search can miss a lower one. The values in HSE06-D3(BJ), rev-vdW-DF2 and RPBE are such single points on r²SCAN+rVV10's structures, and not those methods' own minima or saddles. RPBE has no dispersion term, so can put a state that dispersion binds, as it does a large adsorbed molecule, far too high. Short launches in RPBE start each run, seed its spins, and print the charges of r²SCAN+rVV10's orbitals, which they then hold still. Their energies and forces, of which VASP can warn, aren't used.", "search": "Paths were searched with the potential PET-MAD (PET-MAD-S 1.6, learned from r²SCAN without spin), with D3(BJ) added. From 14 choices of reacting atoms it relaxed 224 poses with the bonds half made, tried to climb from 32 of them to saddles, and drove the bonds from 20 other starts, and found 52 paths, repeats included. The choices were of these sorts: at an OH bonded to one Si, with that group's own hydrogen; at an OH bonded to one Si, whose proton is passed on by an OH bonded to one Si. A second learned potential made 192 further searches for saddles and relaxed 200 poses of the adsorbed gas. The path that is given began as the second potential's proposal. 8 of the lowest paths were then tried in DFT. The record gives one that runs downhill from the gas if there is one, and otherwise the lowest, preferring those without side reactions. Each saddle has a negative curvature in DFT, and was followed down on both sides. A lower path, or another reaction altogether, may exist. Any barrier between the gas and the path's start wasn't searched for in DFT.", "clusters": "A value “on a cluster” is the slab's in HSE06-D3(BJ), plus the named method's less HSE06-D3(BJ)'s on H14O2Si4, which is cut from each structure around the reacting atoms, with H on its 6 cut bonds. A gas is its own cluster. Those runs are PySCF's, all-electron and scalar-relativistic (X2C), with density fitting and no counterpoise correction. The functionals are in x2c-TZVPPall with added diffuse functions, and the VV10 and rVV10 terms are evaluated on densities that were converged without them. CCSD(T) is on restricted Hartree–Fock orbitals in x2c-TZVPPall, with a frozen core, and without the empty natural orbitals that MP2 and HSE06 hardly fill. MP2 adds those orbitals and the step to x2c-QZVPPall with diffuse functions, without extrapolating. Whatever the cluster leaves out, such as most of a molecule's binding by dispersion, stays the hybrid's. As a test of the cut, the change from r²SCAN+rVV10 to HSE06-D3(BJ) in the barrier differs by 0.02 eV between cluster and slab, or 1% of that value. In six other cases, ωB97M-V's values on a cluster lay a mean 0.07 eV (6%) from its values on the whole slab in our DFT code, mostly binding more, and 0.19 eV (25%) for one adsorption.", "zero_point_terms": "They are harmonic, from the vibrations of 14 atoms at and around the reacting bonds, with all the others held. Each is for r²SCAN+rVV10's own states, and needn't suit a method whose value is between others. DFT's are from central differences of 0.03 Å, which soften the turning of an X–H, so that a free H₂'s or HF's reads up to about 200i cm⁻¹. "}, "known_errors": ["This sort of step missed our check against measurements. Against 4 measured apparent activation energies, of silanes with silica's OH and of water with Al–CH₃, with zero-point terms added, r²SCAN+rVV10 was off by 0.27 eV on average (31% of their mean size), and too low in 2. On the same structures the error was 0.26 eV (30%) in HSE06-D3(BJ), 0.28 eV (33%) in rev-vdW-DF2, 0.48 eV (56%) in RPBE. Of 5 differences over 0.3 eV between those cases, r²SCAN+rVV10 had the right sign in 3, and was off by 0.45 eV (55%) on average. One reference was measured in supercritical CO₂, and one is our slope through two measured rates. No barrier of a metal precursor, or on a nitride, was checked. As a rough test of energies, one molecule's ligand exchanges in r²SCAN+rVV10 released this share of a whole cycle's measured heat, which includes the film's condensation: 72% for Al₂O₃. These checks, and any counts of repeated searches, are from calculations in our DFT code, another code. On our DFT code's structures for 81 cases, VASP's barriers and energies differed from that code's by a mean 0.016 eV in r²SCAN+rVV10 (1.4% of their mean size), by 0.009 eV or less in HSE06-D3(BJ) and RPBE (under 1%), and by 0.031 eV in rev-vdW-DF2 (3%). In the 38 quickest of 64 cases that were repeated whole, r²SCAN+rVV10's values differed by a median 0.013 eV (1%). But three of those searches ended with another path or site, and had values up to fourfold, or 1.5 eV, apart.", "In 97 random steps of this kind, searched with one potential, a second search with twice the tries found a path more than 0.1 eV lower, or one with no barrier, in 16, where barriers averaged 0.9 eV. Three slower ones hadn't ended, and neither search can find a mechanism that wasn't among its routes.", "In our DFT code, a finer k-mesh moved barriers and reaction energies by under 0.01 eV on average (under 1%), and by 0.17 eV at most.", "Energies are electronic ones, extrapolated to no smearing, with no zero-point, thermal or entropy terms and no spin–orbit coupling. They hold for this slab and coverage, and the slab's size wasn't varied for this case."], "reacting_bonds": {"site_and_mechanism": "at an OH bonded to one Si, whose proton is passed on by an OH bonded to one Si", "bonds_to_form": ["H99–H103", "Si102–O96", "H97–O98"], "bonds_to_break": ["O98–H99", "Si102–H103", "O96–H97"]}, "outcome": "One saddle was found on the path.", "values": [{"quantity": "barrier", "definition": "The energy of the saddle less that of the adsorbed complex. The path itself starts 0.13 eV above the latter, and no barrier between those two was calculated.", "eV": {"r²SCAN+rVV10": 1.57, "CCSD(T) on a cluster": 1.9, "HSE06-D3(BJ)": 1.68, "rev-vdW-DF2": 1.54, "RPBE": 1.83, "ωB97M-V on a cluster": 1.84}, "agreement": "The slab's 3 methods with dispersion span 0.14 eV, or 9% of r²SCAN+rVV10's value.", "zero_point_term_to_add_eV": {"r²SCAN+rVV10": -0.12}}, {"quantity": "saddle's energy from the gas", "definition": "The energy of the saddle less that of the reactants apart. It's negative where the saddle lies below the gas's level.", "eV": {"r²SCAN+rVV10": 1.05, "CCSD(T) on a cluster": 1.28, "HSE06-D3(BJ)": 1.01, "rev-vdW-DF2": 0.99, "RPBE": 2.01, "ωB97M-V on a cluster": 1.21}, "agreement": "The slab's 3 methods with dispersion agree on the sign, and span 0.06 eV, or 6% of r²SCAN+rVV10's value. RPBE, without dispersion, has the same sign as r²SCAN+rVV10.", "zero_point_term_to_add_eV": {"r²SCAN+rVV10": -0.09}}, {"quantity": "reverse barrier", "definition": "The energy of the saddle less that of the path's end.", "eV": {"r²SCAN+rVV10": 2.06, "CCSD(T) on a cluster": 2.43, "HSE06-D3(BJ)": 2.09, "rev-vdW-DF2": 2.05, "RPBE": 2.25, "ωB97M-V on a cluster": 2.34}, "agreement": "The slab's 3 methods with dispersion span 0.04 eV, or 2% of r²SCAN+rVV10's value.", "zero_point_term_to_add_eV": {"r²SCAN+rVV10": 0.05}}, {"quantity": "largest rise", "definition": "Each method's own largest rise from one state to a later one, between the reactants and the products, among the states that it calculated. In r²SCAN+rVV10 it's from the adsorbed complex to the saddle.", "eV": {"r²SCAN+rVV10": 1.57, "CCSD(T) on a cluster": 1.9, "HSE06-D3(BJ)": 1.68, "rev-vdW-DF2": 1.54, "RPBE": 2.01, "ωB97M-V on a cluster": 1.84}, "agreement": "The slab's 3 methods with dispersion span 0.14 eV, or 9% of r²SCAN+rVV10's value.", "zero_point_term_to_add_eV": {"r²SCAN+rVV10": -0.12}}, {"quantity": "adsorption energy", "definition": "The energy of the adsorbed complex less that of the reactants apart. It's negative where the gas binds, before it reacts. Only places near the reacting sites were searched.", "eV": {"r²SCAN+rVV10": -0.52, "CCSD(T) on a cluster": -0.62, "HSE06-D3(BJ)": -0.66, "rev-vdW-DF2": -0.55, "RPBE": 0.18, "ωB97M-V on a cluster": -0.63}, "agreement": "The slab's 3 methods with dispersion agree on the sign, and span 0.14 eV, or 27% of r²SCAN+rVV10's value. RPBE, without dispersion, has the opposite sign to r²SCAN+rVV10.", "zero_point_term_to_add_eV": {"r²SCAN+rVV10": 0.03}}, {"quantity": "reaction energy", "definition": "The energy of the products apart less that of the reactants apart. It's negative where the step releases energy. The surface after was relaxed from this path's end, and may not be in its lowest form.", "eV": {"r²SCAN+rVV10": -0.97, "CCSD(T) on a cluster": -1.1, "HSE06-D3(BJ)": -1.01, "rev-vdW-DF2": -1.02, "RPBE": -0.25, "ωB97M-V on a cluster": -1.08}, "agreement": "The slab's 3 methods with dispersion agree on the sign, and span 0.05 eV, or 5% of r²SCAN+rVV10's value. RPBE, without dispersion, has the same sign as r²SCAN+rVV10.", "zero_point_term_to_add_eV": {"r²SCAN+rVV10": -0.17}}, {"quantity": "reaction energy to the lowest product found", "definition": "The same equation's energy, to the lowest product of a separate search over sites and conformers, which a learned potential proposed and DFT relaxed. No path to that product was calculated. This case's series take this value. Its route or site, before it relaxed: at an OH bonded to one Si, with that group's own hydrogen. In it O92 is bonded to Si71 and Si102; Si102 is bonded to H105, H104, O92 and Si106.", "eV": {"r²SCAN+rVV10": -1.03, "HSE06-D3(BJ)": -1.08, "rev-vdW-DF2": -1.04, "RPBE": -0.48}, "agreement": "The slab's 3 methods with dispersion agree on the sign, and span 0.05 eV, or 5% of r²SCAN+rVV10's value. RPBE, without dispersion, has the same sign as r²SCAN+rVV10."}, {"quantity": "reaction energy before anything leaves", "definition": "The energy of the path's end less that of the reactants apart.", "eV": {"r²SCAN+rVV10": -1.01, "CCSD(T) on a cluster": -1.15, "HSE06-D3(BJ)": -1.07, "rev-vdW-DF2": -1.06, "RPBE": -0.24, "ωB97M-V on a cluster": -1.13}, "agreement": "The slab's 3 methods with dispersion agree on the sign, and span 0.06 eV, or 6% of r²SCAN+rVV10's value. RPBE, without dispersion, has the same sign as r²SCAN+rVV10.", "zero_point_term_to_add_eV": {"r²SCAN+rVV10": -0.14}}, {"quantity": "desorption energy of what leaves", "definition": "The energy of the products apart less that of the path's end. It includes the surface's relaxation afterwards, and no barrier to it was searched for.", "eV": {"r²SCAN+rVV10": 0.04, "CCSD(T) on a cluster": 0.05, "HSE06-D3(BJ)": 0.06, "rev-vdW-DF2": 0.05, "RPBE": -0.01, "ωB97M-V on a cluster": 0.05}, "agreement": "The slab's 3 methods with dispersion agree on the sign, and span 0.02 eV.", "zero_point_term_to_add_eV": {"r²SCAN+rVV10": -0.04}}], "rate_constants": {"about": "log₁₀ of rates in s⁻¹ over one saddle at one site, by harmonic transition-state theory. Each takes its method's energies, and r²SCAN+rVV10's quantum vibrations of the atoms that the zero-point terms cover, with those under 50 cm⁻¹ raised to that. The spread is that of the methods with dispersion. It isn't the whole error, since tunnelling, other paths, anharmonic motion and the other atoms' entropy are left out. None is given where a barrier is too low for the theory, or from a molecule that the method binds by under 3kT. They haven't been checked against measurements, and aren't rates of growth or etching.", "tables": [{"of": "From the gas over the saddle. It's for a free site and an ideal gas at 1 Torr, and holds while adsorbed molecules mostly desorb again. None is given where they would mostly fill the site.", "rates": [{"celsius": 100, "log10_per_second": {"r²SCAN+rVV10": -12.4, "CCSD(T) on a cluster": -15.5, "HSE06-D3(BJ)": -11.9, "rev-vdW-DF2": -11.6, "RPBE": -25.4, "ωB97M-V on a cluster": -14.6}, "spread_in_decades": 3.9}, {"celsius": 200, "log10_per_second": {"r²SCAN+rVV10": -9.7, "CCSD(T) on a cluster": -12.1, "HSE06-D3(BJ)": -9.3, "rev-vdW-DF2": -9.0, "RPBE": -19.9, "ωB97M-V on a cluster": -11.4}, "spread_in_decades": 3.1}, {"celsius": 300, "log10_per_second": {"r²SCAN+rVV10": -7.9, "CCSD(T) on a cluster": -9.9, "HSE06-D3(BJ)": -7.6, "rev-vdW-DF2": -7.3, "RPBE": -16.3, "ωB97M-V on a cluster": -9.3}, "spread_in_decades": 2.6}, {"celsius": 400, "log10_per_second": {"r²SCAN+rVV10": -6.6, "CCSD(T) on a cluster": -8.3, "HSE06-D3(BJ)": -6.3, "rev-vdW-DF2": -6.1, "RPBE": -13.8, "ωB97M-V on a cluster": -7.8}, "spread_in_decades": 2.2}]}, {"of": "From the adsorbed complex over the saddle. The molecule can desorb instead, so this doesn't rank gases by how readily they react.", "rates": [{"celsius": 100, "log10_per_second": {"r²SCAN+rVV10": -8.4, "CCSD(T) on a cluster": -12.8, "HSE06-D3(BJ)": -9.9, "rev-vdW-DF2": -8.0, "RPBE": null, "ωB97M-V on a cluster": -12.1}, "spread_in_decades": 4.8}, {"celsius": 200, "log10_per_second": {"r²SCAN+rVV10": -4.4, "CCSD(T) on a cluster": -7.9, "HSE06-D3(BJ)": -5.5, "rev-vdW-DF2": -4.1, "RPBE": null, "ωB97M-V on a cluster": -7.3}, "spread_in_decades": 3.8}, {"celsius": 300, "log10_per_second": {"r²SCAN+rVV10": -1.8, "CCSD(T) on a cluster": -4.7, "HSE06-D3(BJ)": -2.7, "rev-vdW-DF2": -1.5, "RPBE": null, "ωB97M-V on a cluster": -4.2}, "spread_in_decades": 3.2}, {"celsius": 400, "log10_per_second": {"r²SCAN+rVV10": 0.0, "CCSD(T) on a cluster": -2.4, "HSE06-D3(BJ)": -0.8, "rev-vdW-DF2": 0.2, "RPBE": null, "ωB97M-V on a cluster": -2.0}, "spread_in_decades": 2.6}]}]}, "notes": ["HSE06-D3(BJ)'s exact exchange is on VASP's coarser grid (PRECFOCK = Fast). "], "states": {"about": "All of these are r²SCAN+rVV10's, unless a key names another method. An atom's number is its place in the cell, and a bonded neighbour is any atom within about 1.3 times the sum of the covalent radii, which at a saddle can be a mere contact. Energies count from the surface before the step, with any arriving gas far away. An imaginary wavenumber is from DFT's curvature along a direction that the optimiser's model gave, so its size is roughly a lower limit. Stiff vibrations are the harmonic ones above 1300 cm⁻¹, of the atoms around the reacting bonds alone. A slab's gap and edges are those of the whole thin slab at its k-points, surface states and underside included, so they aren't the material's own. Where a molecule has no bound empty level, its LUMO is a state of its box. The dipole is the whole cell's, and is positive where its positive end is on top. Bader's charges are from VASP's smooth valence density, in basins that critic2 found, and in tests lay up to 0.23 e from those of our DFT code (about 6% of Si's, and 10% of H's). Bader's charges are left out where their basins were doubtful, and on a slab with covalent bonds between like atoms, where their signs can mislead. Hirshfeld's are on another scale, and are usually several times smaller. ", "in_order": [{"state": "the surface before the step", "is": "a minimum", "lengths_Å": {"H97–O98": 2.92, "O98–H99": 0.98, "O96–H97": 0.97}, "stiff_vibrations_per_cm": [3447, 3608], "bonded_neighbours_Å": {"O96": "H97 0.97, Si72 1.63", "H97": "O96 0.97", "O98": "H99 0.98, Si74 1.59", "H99": "O98 0.98"}, "bader_charges_e": {"O96": -1.48, "H97": 0.69, "O98": -1.51, "H99": 0.71}, "hirshfeld_charges_e": {"O96": -0.25, "H97": 0.14, "O98": -0.31, "H99": 0.12}, "gap_eV": {"r²SCAN+rVV10": 6.2, "HSE06-D3(BJ)": 7.32}, "band_edges_from_the_vacuum_eV": {"r²SCAN+rVV10": {"highest_filled": -8.14, "lowest_empty": -1.94}, "HSE06-D3(BJ)": {"highest_filled": -9.09, "lowest_empty": -1.78}}, "dipole_e_Å": -0.5}, {"state": "the arriving gas", "is": "a molecule of Si₂H₆", "lengths_Å": {"Si102–H103": 1.48}, "stiff_vibrations_per_cm": [2206, 2213, 2216, 2217, 2226, 2227], "bonded_neighbours_Å": {"Si102": "H105 1.48, H104 1.48, H103 1.48, Si106 2.33", "H103": "Si102 1.48"}, "hirshfeld_charges_e": {"Si102": 0.22, "H103": -0.07}, "homo_lumo_gap_eV": {"r²SCAN+rVV10": 7.19, "HSE06-D3(BJ)": 7.49}}, {"state": "the adsorbed complex", "is": "a minimum off the path, the lowest that was found with the gas whole, which may lie at another site", "energy_eV": -0.52, "lengths_Å": {"Si102–H103": 1.48, "H108–H101": 1.8, "Si102–O94": 3.33}, "stiff_vibrations_per_cm": [2174, 2210, 2214, 2219, 2229, 2251, 3424, 3559], "bonded_neighbours_Å": {"O94": "H95 0.97, Si72 1.60", "H101": "O100 0.97", "Si102": "H103 1.48, H105 1.48, H104 1.48, Si106 2.34", "H103": "Si102 1.48", "H108": "Si106 1.49"}, "bader_charges_e": {"O94": -1.5, "H101": 0.65, "Si102": 2.12, "H103": -0.62, "H108": -0.66, "sum over the atoms from the gas": 0.04}, "hirshfeld_charges_e": {"O94": -0.29, "H101": 0.16, "Si102": 0.21, "H103": -0.07, "H108": -0.08}, "gap_eV": {"r²SCAN+rVV10": 5.64, "HSE06-D3(BJ)": 6.3}, "dipole_e_Å": -0.49}, {"state": "the path's start", "is": "a minimum", "energy_eV": -0.39, "lengths_Å": {"H99–H103": 4.8, "Si102–O96": 3.15, "H97–O98": 1.79, "O98–H99": 0.96, "Si102–H103": 1.48, "O96–H97": 0.97}}, {"state": "the saddle", "is": "a saddle", "energy_eV": 1.05, "lengths_Å": {"H99–H103": 1.04, "Si102–O96": 1.82, "H97–O98": 1.41, "O98–H99": 1.17, "Si102–H103": 1.73, "O96–H97": 1.07}, "angles_deg": {"O98–H99–H103": 161, "Si102–H103–H99": 119, "H103–Si102–O96": 81, "H97–O96–Si102": 110, "H99–O98–H97": 78, "O96–H97–O98": 158}, "imaginary_wavenumber_per_cm": 919, "bonded_neighbours_Å": {"O96": "H97 1.07, Si72 1.68, Si102 1.82", "H97": "O96 1.07", "O98": "H99 1.17, Si74 1.61", "H99": "O98 1.17", "Si102": "H105 1.49, H104 1.52, H103 1.73, O96 1.82, Si106 2.33", "H103": "Si102 1.73"}, "bader_charges_e": {"O96": -1.58, "H97": 0.69, "O98": -1.44, "H99": 0.48, "Si102": 2.13, "H103": -0.54}, "hirshfeld_charges_e": {"O96": -0.19, "H97": 0.12, "O98": -0.27, "H99": 0.07, "Si102": 0.26, "H103": -0.1}, "gap_eV": {"r²SCAN+rVV10": 4.4, "HSE06-D3(BJ)": 5.07}, "dipole_e_Å": -0.57}, {"state": "the path's end", "is": "a minimum", "energy_eV": -1.01, "lengths_Å": {"H99–H103": 0.75, "Si102–O96": 1.67, "H97–O98": 0.97, "O98–H99": 2.73, "Si102–H103": 4.14, "O96–H97": 1.87}, "stiff_vibrations_per_cm": [2178, 2190, 2231, 2236, 2251, 3588, 4349], "bonded_neighbours_Å": {"O96": "Si72 1.63, Si102 1.67", "H97": "O98 0.97", "O98": "H97 0.97, Si74 1.60", "H99": "H103 0.75", "Si102": "H105 1.48, H104 1.49, O96 1.67, Si106 2.34", "H103": "H99 0.75"}, "hirshfeld_charges_e": {"O96": -0.28, "H97": 0.13, "O98": -0.29, "H99": -0.01, "Si102": 0.33, "H103": -0.01}, "gap_eV": {"r²SCAN+rVV10": 5.6, "HSE06-D3(BJ)": 6.34}, "dipole_e_Å": -0.49}, {"state": "the surface after the step", "is": "a minimum", "lengths_Å": {"Si102–O96": 1.67, "H97–O98": 0.97, "O96–H97": 1.87}, "stiff_vibrations_per_cm": [2180, 2192, 2227, 2234, 2249, 3593], "bonded_neighbours_Å": {"O96": "Si72 1.63, Si102 1.67", "H97": "O98 0.97", "O98": "H97 0.97, Si74 1.60", "Si102": "H105 1.48, H104 1.49, O96 1.67, Si106 2.34"}, "hirshfeld_charges_e": {"O96": -0.28, "H97": 0.13, "O98": -0.3, "Si102": 0.33}, "gap_eV": {"r²SCAN+rVV10": 5.61, "HSE06-D3(BJ)": 6.35}, "band_edges_from_the_vacuum_eV": {"r²SCAN+rVV10": {"highest_filled": -7.52, "lowest_empty": -1.91}, "HSE06-D3(BJ)": {"highest_filled": -8.05, "lowest_empty": -1.7}}, "dipole_e_Å": -0.48}, {"state": "the leaving gas", "is": "a molecule of H₂", "lengths_Å": {"H99–H103": 0.74}, "stiff_vibrations_per_cm": [4380], "bonded_neighbours_Å": {"H99": "H103 0.74", "H103": "H99 0.74"}, "bader_charges_e": {"H99": -0.02, "H103": 0.02}, "hirshfeld_charges_e": {"H99": 0.0, "H103": 0.0}, "homo_lumo_gap_eV": {"r²SCAN+rVV10": 10.86, "HSE06-D3(BJ)": 11.46}}]}, "structures": {"about": "Positions in Å of the reacting groups and the atoms that hold them, with the vacuum along +z. The slab is periodic in its plane, so two bonded atoms may be printed a cell apart. The minima and saddles are r²SCAN+rVV10's.", "the path's start": "Si72 8.34 6.43 14.71; Si74 7.42 1.89 14.81; O96 7.27 5.69 15.67; H97 7.33 4.72 15.80; O98 7.46 2.95 16.04; H99 7.62 2.62 16.93; Si102 4.47 6.93 16.40; H103 5.26 6.74 17.64; H104 5.14 7.94 15.54; H105 3.14 7.48 16.78; Si106 4.18 4.92 15.24; H107 4.56 5.03 13.82; H108 2.74 4.53 15.29; H109 4.92 3.81 15.88", "the saddle": "Si72 8.38 6.42 14.72; Si74 7.43 1.92 14.85; O96 7.45 5.38 15.67; H97 7.73 4.35 15.77; O98 7.56 2.98 16.06; H99 6.65 3.46 16.62; Si102 5.69 5.60 16.06; H103 5.99 4.17 16.99; H104 5.74 6.87 15.23; H105 5.24 6.17 17.35; Si106 4.16 4.40 14.77; H107 4.36 4.68 13.32; H108 2.81 4.87 15.15; H109 4.20 2.93 14.99", "the path's end": "Si72 8.40 6.50 14.70; Si74 7.41 1.93 14.84; O96 7.35 5.71 15.66; H97 7.57 3.87 15.95; O98 7.47 2.91 16.11; H99 5.36 2.61 17.80; Si102 5.76 6.01 16.05; H103 4.76 2.64 18.24; H104 5.45 7.43 15.72; H105 5.61 5.82 17.51; Si106 4.33 4.60 14.85; H107 4.45 4.88 13.40; H108 2.95 4.95 15.29; H109 4.55 3.17 15.12"}, "run_times": ["search for the step's paths with the learned potential PET-MAD and D3(BJ) (109 atoms): 2,811 s on 16 vCPUs (AMD EPYC).", "first guesses at the step's saddles with the learned potential PET-MAD and D3(BJ) (109 atoms): 446 s on 16 vCPUs (AMD EPYC).", "searches for saddles and their ends with a learned potential, and not DFT, 3 runs (109 atoms): 48 to 151 s each on one shared H100.", "relaxations with a learned potential, and not DFT, 2 runs (107 to 109 atoms): 34 to 47 s each on one shared H100.", "checks of the proposed structures with the learned potential PET-MAD and D3(BJ), 2 runs (109 atoms): 64 to 283 s each on 8 vCPUs (AMD EPYC).", "search for the lowest product with the learned potential PET-MAD and D3(BJ) (109 atoms): 646 s on 16 vCPUs (AMD EPYC).", "single points of a molecule or a capped cluster in HSE06-D3(BJ), ωB97M-V, r²SCAN+rVV10, in a triple-zeta basis, in PySCF, 7 runs (2 to 20 atoms): 6 to 146 s each on 8 vCPUs (AMD EPYC, Intel Xeon).", "CCSD(T) of a molecule or a capped cluster in a triple-zeta basis, with MP2 in a quadruple-zeta one, in PySCF, 7 runs (2 to 20 atoms): 5 to 401 s each on 8 vCPUs (AMD EPYC, Intel Xeon)."]}